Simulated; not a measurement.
{"formula": "ScVMn4", "space_group": "R3m", "property": "Bader charges", "method": {"name": "r²SCAN, with Bader's analysis of the density", "program": "our DFT code", "known_error": "In our tests on over 100 crystals, our DFT code's and VASP's mean charges of an element differed by 0.01 e in the median, and by about 0.3 e at most, in perchlorates, where our DFT code's match a calculation with all the electrons."}, "notes": ["Sites are numbered by element in the order of the structure's list, and are given only where an element's atoms differ by 0.05 e or more.", "A Bader charge is not an oxidation state: in a salt it's usually smaller, and in an alloy it also counts how the atoms share the space.", "Our own script averages the atoms' charges, and gives any maximum of the density on a bond between two like atoms of a non-metal or metalloid to those atoms.", "Electrons between the atoms, as in an electride, count as an atom's unless the density has a maximum there.", "The remaining notes are on the crystal's structure and ground state.", "r²SCAN can give a metal moments that are too large, or that the real one lacks, and can choose the wrong order.", "r²SCAN's large moments on Mn made several metals' volumes over 5% too large in our tests."], "caution": "The crystal's structure or ground state is in some doubt; see the notes after the results.", "structure": {"cell": {"a": 5.2, "c": 11.874}, "sites": [["Sc", "3a", 0, 0, 0], ["V", "3a", 0, 0, 0.2499], ["Mn", "3a", 0, 0, 0.6288], ["Mn", "9b", 0.1674, 0.8326, 0.4625]], "relaxed_in": "r²SCAN", "starting_structure": "a calculated one from the Alexandria database"}, "values": {"mean_charges_e": {"Sc": 1.47, "V": 0.47, "Mn": -0.48}, "charges_of_unlike_sites_e": {"Mn1": -0.54, "Mn2": -0.47}, "mean_basin_volumes_Å3": {"Sc": 11.3, "V": 15.4, "Mn": 16.5}}, "ground_state": {"method": "r²SCAN", "program": "our DFT code", "energy_above_hull_meV_per_atom": 119, "magnetic_order": "ferrimagnetic"}, "notes_on_the_results": {"notes": ["The remaining notes are on the crystal's structure and ground state.", "The crystal's relaxation began in space group F-43m with 6 atoms in the primitive cell, and didn't keep that symmetry.", "Against the structure on which the magnetic orders were first compared, the lowest one's relaxation strains the crystal by up to 4.8%."]}, "run_times": {"this_property": ["Our DFT code, r²SCAN single point with Bader charges (6 atoms, 10×10×10 k-mesh, spin-polarised): 1.8 min on 4 vCPUs (Intel Xeon)."]}}